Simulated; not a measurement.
{"formula": "Sr2IrZn3Ga4", "space_group": "P-4m2", "property": "relaxed structure and formation energy", "method": {"name": "r²SCAN", "program": "dft", "known_error": "On alloys and other crystals with few anions or none in our tests, it missed measured formation enthalpies by 0.05 eV per atom and volumes by 1.5% on average. Its competing phases and elements may have used any of our builds. Put on one zero, their energies agreed within 0.13 meV per atom in nine of ten, but about one magnetic run in fifty ended in another state."}, "notes": ["A learned potential took the relaxation's first steps, and DFT finished it. No distortion of lower symmetry was looked for, except any that an order of spins or orbitals brings, so the crystal may be unstable against one.", "The values with spin–orbit coupling rest on a further run, with no atom moved. All the others leave it out.", "The hull is built from a list of measured and predicted phases of these elements, in the same method. Most of those were relaxed by a learned potential and then loosely by DFT, which in a few left the potential's cell as it was.", "In our tests the cohesive energies of 22 transition metals missed by 0.4 eV per atom on average, and a compound carries its elements' errors in proportion.", "The states at the Fermi level are averaged over about 0.1 eV.", "A label such as Zn1 counts that element's sites, in the structure's order.", "The formation energy is relative to fcc Sr (ferromagnetic in r²SCAN, unlike the real metal; the moments lower that metal by about 8 meV per Sr atom), fcc Ir, hcp Zn and α-Ga.", "Our list of phases has no other structure of this formula, so none was compared."], "structure": {"cell": {"a": 4.291, "c": 10.743}, "sites": [["Sr", "2g", 0, 0.5, 0.2477], ["Ir", "1a", 0, 0, 0], ["Zn", "1b", 0.5, 0.5, 0], ["Zn", "2g", 0, 0.5, 0.635], ["Ga", "1c", 0.5, 0.5, 0.5], ["Ga", "1d", 0, 0, 0.5], ["Ga", "2g", 0, 0.5, 0.8767]], "relaxed_in": "r²SCAN", "before_relaxation": {"source": "a calculated one from the Alexandria database", "space_group": "P-4m2", "cell": {"a": 4.38, "c": 10.692}, "sites": [["Sr", "2g", 0, 0.5, 0.2454], ["Ir", "1a", 0, 0, 0], ["Zn", "1b", 0.5, 0.5, 0], ["Zn", "2g", 0, 0.5, 0.6364], ["Ga", "1c", 0.5, 0.5, 0.5], ["Ga", "1d", 0, 0, 0.5], ["Ga", "2g", 0, 0.5, 0.8791]]}}, "values": {"formation_energy_eV_per_atom": -0.428, "energy_above_hull_meV_per_atom": 60, "cohesive_energy_eV_per_atom": 3.08, "band_gap_eV": 0.0, "states_at_fermi_level_per_eV_per_atom": 0.45, "unenhanced_sommerfeld_coefficient_mJ_per_K2_per_mol_of_atoms": 1.06, "density_g_per_cm3": 7.07, "volume_Å3_per_atom": 19.78, "magnetic_order": "none", "formation_energy_with_spin_orbit_eV_per_atom": -0.426, "band_gap_with_spin_orbit_eV": 0.0, "states_at_fermi_level_with_spin_orbit_per_eV_per_atom": 0.4, "dimensions_of_bonding": 3, "is_polar": false, "nearest_neighbours_Å": {"Ir–Ga": 2.52, "Zn–Ga": 2.52, "Sr–Zn": 3.29}, "neighbours": {"Sr": "6 Zn (4 at 3.29 and 2 at 3.42 Å), 8 Ga (4 at 3.31 and 4 at 3.46 Å) and 2 Ir at 3.42 Å", "Ir": "4 Ga at 2.52 Å, 4 Zn at 3.03 Å and 4 Sr at 3.42 Å [distorted cuboctahedron]", "Zn1": "4 Ga at 2.52 Å, 4 Ir at 3.03 Å and 4 Sr at 3.42 Å [distorted cuboctahedron]", "Zn2": "5 Ga (4 at 2.59 and 1 at 2.60 Å) and 4 Sr at 3.29 Å", "Ga1 and Ga2": "4 Zn at 2.59 Å, 4 Ga at 3.03 Å and 4 Sr at 3.46 Å [distorted cuboctahedron]", "Ga3": "2 Ir at 2.52 Å, 3 Zn (2 at 2.52 and 1 at 2.60 Å) and 4 Sr at 3.31 Å"}, "lowest_mixture_of_other_formulas": [{"formula": "SrGa2", "space_group": "P6/mmm", "share_of_atoms": 0.365, "formation_energy_eV_per_atom": -0.602, "structure_is_from": "the Materials Project"}, {"formula": "Sr4Zn51", "space_group": "R-3", "share_of_atoms": 0.324, "formation_energy_eV_per_atom": -0.219, "structure_is_from": "the Materials Project"}, {"formula": "SrIr2Ga2", "space_group": "Fddd", "share_of_atoms": 0.179, "formation_energy_eV_per_atom": -0.674, "structure_is_by_analogy": true}, {"formula": "Sr2Ir3Ga9", "space_group": "C2/c", "share_of_atoms": 0.132, "formation_energy_eV_per_atom": -0.584, "structure_is_from": "Alexandria"}], "energy_above_that_mixture_meV_per_atom": 60}, "notes_on_the_results": {"notes": ["No lower state came from starting with parallel or opposed spins."]}, "run_times": {"relaxation_and_ground_state": ["The learned potential PET-MAD, first guess at the structure, which DFT may not use (10 atoms): 12 s on 4 vCPUs (AMD EPYC).", "r²SCAN single point, 9 runs (10 atoms): from 12 s (192 k-points, light settings) to 23 s (192 k-points, spin-polarised, light settings) on 4 vCPUs (AMD EPYC), summing to 2.5 min.", "r²SCAN single point, 3 runs (20 atoms, spin-polarised, light settings): from 12 s (100 k-points) to 18 s (128 k-points) on 16 vCPUs (AMD EPYC), summing to 47 s.", "r²SCAN relaxation (10 atoms, 196 k-points, 5 steps): 24 s on 4 vCPUs (AMD EPYC).", "r²SCAN relaxation (10 atoms, 432 k-points, 5 steps): 20 s on 16 vCPUs (AMD EPYC).", "r²SCAN single point with band energies (10 atoms, 256 k-points, bands at 130 k-points): 14 s on 16 vCPUs (AMD EPYC).", "r²SCAN single point with density of states (10 atoms, 147 k-points, 1,176-point k-mesh for the density of states): 13 s on 16 vCPUs (AMD EPYC).", "r²SCAN+SOC single point with density of states (10 atoms, 147 k-points, 1,176-point k-mesh for the density of states): 36 s on 16 vCPUs (AMD EPYC).", "Together these used 47 vCPU-minutes."]}}